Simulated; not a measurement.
{"formula": "TaVS", "space_group": "P2_1/c", "property": "plasma frequency and Fermi velocity", "method": {"name": "r²SCAN", "program": "The DFT code and BoltzTraP2 26.3.1", "known_error": "In our tests on 28 metals, its plasma frequencies missed the measured ones by 13% in the median and were mostly too high, most of all in the magnets Fe and FeSn, at 1.7 and 2.6 times the measured."}, "notes": ["BoltzTraP2 interpolated the bands from 2430 irreducible k-points. The sums over the Fermi surface are at 300 K, without spin–orbit coupling. The plasma frequency is Drude's, unscreened. All electrons are taken to have one mean free path λ, which isn't calculated. Correlations that make electrons heavier are left out."], "values": {"plasma_frequency_eV": 2.98, "rms_fermi_velocity_1e5_m_per_s": 3.1, "resistivity_times_mean_free_path_1e-16_ohm_m2": 18.3, "lowest_plasma_frequency_eV": 2.87, "highest_plasma_frequency_eV": 3.16, "resistivity_times_mean_free_path_along_best_axis_1e-16_ohm_m2": 16.8, "resistivity_times_mean_free_path_along_worst_axis_1e-16_ohm_m2": 19.7}, "structure": {"cell": {"a": 5.647, "b": 5.11, "c": 6.343, "beta": 106.38}, "sites": [["Ta", "4e", 0.0396, 0.2467, 0.3866], ["V", "4e", 0.3843, 0.7496, 0.471], ["S", "4e", 0.3444, 0.0784, 0.2113]], "relaxed_in": "r²SCAN", "starting_structure": "a calculated one from the Alexandria database"}, "ground_state": {"method": "r²SCAN", "program": "dft", "energy_above_hull_meV_per_atom": 208, "magnetic_order": "none"}, "notes_on_the_results": {"notes": ["The plasma frequency is 3.16 eV along b, 2.89 at 3° from the normal to the bc plane and 2.87 at 3° from c, with a root mean square of 2.98. On their own k-mesh, these sums have 0.52 states per eV and atom at the Fermi level.", "The resistivity times λ is 16.8 × 10⁻¹⁶ Ω m² along b, 18.7 at 19° from the normal to the bc plane and 19.7 at 19° from c, with a harmonic mean of 18.3."]}, "run_times": {"this_property": ["r²SCAN single point with band energies, 8 runs (12 atoms, 240 k-points): from 13 s (bands at 129 k-points) to 31 s (bands at 1,215 k-points) on 16 vCPUs (AMD EPYC), summing to 2.8 min.", "BoltzTraP2, band interpolation and Boltzmann transport, 4 runs (12 atoms): from 4 s (6 bands, 129 irreducible k-points) to 25 s (8 bands, 2,430 irreducible k-points) on 4 vCPUs, summing to 39 s.", "Together these used 48 vCPU-minutes."]}}